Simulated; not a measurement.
{"series": "Wet etching of Zn(OH)(H₂O)₂–OZn(OH)(H₂O)₂, with 3 further water molecules", "what_changes": "the etchant", "about": "These values are gathered from the members' own records, and the series may have further members that aren't given here. A pair of members is compared in the methods that have both. The methods disagree on it if two put it in opposite orders, each by more than any stated margin, and it's otherwise too close to tell if one is within that margin. Signs are counted likewise. A percentage is null where the mean size is within the margin. Agreement between methods doesn't show that they're right.", "quantities": [{"quantity": "the free-energy barrier at 25 °C, in kJ/mol, as the largest rise from the separate reactants, their complex or an intermediate", "methods_and_checks": ["Each cluster is a free molecule, whose name gives the bond that breaks after a dash, or as atoms 1 and 2 of its SMILES, and one step's rate isn't a film's etch rate. The functionals' values are def2-TZVPD single points by PySCF 2.15.1, in SMD water unless another continuum is named, on B3LYP-D4's structures, which a learned potential proposed, and with B3LYP-D4's vibrations. Any CCSD(T) is Psi4 1.11's DLPNO, with MP2's correction to the basis limit and ωB97M-V's solvation. The separate reactants are the cluster alone, and the etchant with its waters, each at 1 mol/L but for water, which is pure. Every method's barrier is along the path whose top is the lowest found by ωB97M-V, though it may start from a minimum beside that path, and every method's highest free energy is on that same path, which needn't be the lowest by the other methods. These calculations missed their check against measurements. ωB97M-V's barriers are 13 kJ/mol (17%) off on average for molecules in water, and order 49 of 53 clearly different pairs rightly, but its differences are about as far off as the measured ones are large. Against films' etch rates it's 27 kJ/mol (30%) off for Si, Ge and their compounds, and 44 (54%) too low for metals' oxides. It orders only 24 of 35 clear pairs of films rightly, and wrongly makes nitride faster than silica in dilute HF, and Ge slower than Si in H₂O₂.", "A metal starts with at most four neighbours here, fewer than it has in many solids, and so may react far more easily than its film. Its levels include its uptake of water, which is taken to be fast, so they aren't like for like with a nonmetal's. It can take up only the case's own few waters, which it shares with any second metal, so it may still have too few.", {"for": ["OH⁻", "H₃O⁺ (hydrolysis)"], "about": "Water's own path also runs in such a bath, so a barrier above water's doesn't mean that this etchant slows the step."}, {"for": ["two HF", "HF with H₃O⁺", "HF₂⁻ with NH₄⁺", "H₂SO₄", "HCl", "HBr"], "about": "The etchant's parts start together, and the cost of bringing them together from a dilute bath is left out."}], "members": [{"member": "water", "note": "Hydrolysis. The cluster's form has OH(Zn) and OH(Zn)(Zn) in place of the named form's O(Zn)(Zn) and OH₂(Zn), since none was found that is clearly lower by ωB97M-V.", "ωB97M-V": 33.5, "PBE0-D3(BJ)": 39.9, "r²SCAN-D4": 36.0, "LC-ωPBE-D3(BJ)": 39.1, "ωB97M-V in C-PCM": 35.2}, {"member": "OH⁻", "note": "Hydrolysis. The cluster's form has OH(Zn) and OH(Zn)(Zn) in place of the named form's O(Zn)(Zn) and OH₂(Zn), since none was found that is clearly lower by ωB97M-V.", "ωB97M-V": 42.0, "PBE0-D3(BJ)": 46.1, "r²SCAN-D4": 40.9, "LC-ωPBE-D3(BJ)": 45.4, "ωB97M-V in C-PCM": 41.7}, {"member": "H₃O⁺ (hydrolysis)", "note": "Hydrolysis. The cluster's form has OH(Zn) and OH(Zn)(Zn) in place of the named form's O(Zn)(Zn) and OH₂(Zn), since none was found that is clearly lower by ωB97M-V.", "ωB97M-V": 35.5, "PBE0-D3(BJ)": 36.3, "r²SCAN-D4": 33.0, "LC-ωPBE-D3(BJ)": 38.5, "ωB97M-V in C-PCM": 33.4}, {"member": "HF", "note": "Binding first. The cluster's form has OH(Zn) and OH(Zn)(Zn) in place of the named form's O(Zn)(Zn) and OH₂(Zn), since none was found that is clearly lower by ωB97M-V.", "ωB97M-V": 32.5, "ωB97M-V in C-PCM": 27.0}, {"member": "F⁻", "note": "Binding first. The cluster's form has OH(Zn) and OH(Zn)(Zn) in place of the named form's O(Zn)(Zn) and OH₂(Zn), since none was found that is clearly lower by ωB97M-V.", "ωB97M-V": 30.8, "PBE0-D3(BJ)": 32.6, "r²SCAN-D4": 29.5, "LC-ωPBE-D3(BJ)": 33.9, "ωB97M-V in C-PCM": 36.3}, {"member": "HF₂⁻", "note": "Binding first. The cluster's form has OH(Zn) and OH(Zn)(Zn) in place of the named form's O(Zn)(Zn) and OH₂(Zn), since none was found that is clearly lower by ωB97M-V.", "ωB97M-V": 40.3, "r²SCAN-D4": 44.3, "ωB97M-V in C-PCM": 40.2}, {"member": "two HF", "note": "Binding first. Its zero leaves out the coming together of HF and HF from a dilute bath, whose free energy is +4 kJ/mol by ωB97M-V at 1 mol/L, from three waters round each. The cluster's form has OH(Zn) and OH(Zn)(Zn) in place of the named form's O(Zn)(Zn) and OH₂(Zn), since none was found that is clearly lower by ωB97M-V.", "ωB97M-V": 37.3, "ωB97M-V in C-PCM": 47.7}, {"member": "HF with H₃O⁺", "note": "Binding first. Its zero leaves out the coming together of HF and H₃O⁺ from a dilute bath, whose free energy is +21 kJ/mol by ωB97M-V at 1 mol/L, from three waters round each. The cluster's form has OH(Zn) and OH(Zn)(Zn) in place of the named form's O(Zn)(Zn) and OH₂(Zn), since none was found that is clearly lower by ωB97M-V.", "ωB97M-V": 33.8, "PBE0-D3(BJ)": 37.4, "r²SCAN-D4": 32.5, "LC-ωPBE-D3(BJ)": 36.9, "ωB97M-V in C-PCM": 34.7}, {"member": "HF₂⁻ with NH₄⁺", "note": "Binding first. Its zero leaves out the coming together of HF₂⁻ and NH₄⁺ from a dilute bath, whose free energy is +11 kJ/mol by ωB97M-V at 1 mol/L, from three waters round each. The cluster's form has OH(Zn) and OH(Zn)(Zn) in place of the named form's O(Zn)(Zn) and OH₂(Zn), since none was found that is clearly lower by ωB97M-V.", "ωB97M-V": 63.1, "PBE0-D3(BJ)": 69.0, "r²SCAN-D4": 53.2, "LC-ωPBE-D3(BJ)": 68.9, "ωB97M-V in C-PCM": 62.5}, {"member": "H₃PO₄", "note": "Binding first. The cluster's form has OH(Zn) and OH(Zn)(Zn) in place of the named form's O(Zn)(Zn) and OH₂(Zn), since none was found that is clearly lower by ωB97M-V.", "ωB97M-V": 29.0, "PBE0-D3(BJ)": 29.7, "r²SCAN-D4": 26.7, "LC-ωPBE-D3(BJ)": 29.0, "ωB97M-V in C-PCM": 30.1}, {"member": "H₂PO₄⁻", "note": "Binding first. The cluster's form has OH(Zn) and OH(Zn)(Zn) in place of the named form's O(Zn)(Zn) and OH₂(Zn), since none was found that is clearly lower by ωB97M-V.", "ωB97M-V": 21.8, "PBE0-D3(BJ)": 20.2, "r²SCAN-D4": 18.5, "LC-ωPBE-D3(BJ)": 19.3, "ωB97M-V in C-PCM": 33.9}, {"member": "H₂SO₄", "note": "Binding first. Its zero leaves out the coming together of HSO₄⁻ and H₃O⁺ from a dilute bath, whose free energy is +21 kJ/mol by ωB97M-V at 1 mol/L, from three waters round each. The cluster's form has OH(Zn) and OH(Zn)(Zn) in place of the named form's O(Zn)(Zn) and OH₂(Zn), since none was found that is clearly lower by ωB97M-V.", "ωB97M-V": 32.8, "PBE0-D3(BJ)": 26.0, "r²SCAN-D4": 26.2, "LC-ωPBE-D3(BJ)": 29.4, "ωB97M-V in C-PCM": 33.3}, {"member": "HCl", "note": "Binding first. Its zero leaves out the coming together of Cl⁻ and H₃O⁺ from a dilute bath, whose free energy is +22 kJ/mol by ωB97M-V at 1 mol/L, from three waters round each. The cluster's form has OH(Zn) and OH(Zn)(Zn) in place of the named form's O(Zn)(Zn) and OH₂(Zn), since none was found that is clearly lower by ωB97M-V.", "PBE0-D3(BJ)": 40.3, "r²SCAN-D4": 41.9, "LC-ωPBE-D3(BJ)": 42.9, "ωB97M-V in C-PCM": 42.4}, {"member": "HBr", "note": "Binding first. Its zero leaves out the coming together of Br⁻ and H₃O⁺ from a dilute bath, whose free energy is +25 kJ/mol by ωB97M-V at 1 mol/L, from three waters round each. The cluster's form has OH(Zn) and OH(Zn)(Zn) in place of the named form's O(Zn)(Zn) and OH₂(Zn), since none was found that is clearly lower by ωB97M-V.", "ωB97M-V": 44.9, "PBE0-D3(BJ)": 32.0, "r²SCAN-D4": 43.1, "LC-ωPBE-D3(BJ)": 39.0, "ωB97M-V in C-PCM": 41.6}, {"member": "Cl⁻", "note": "Binding first. The cluster's form has OH(Zn) and OH(Zn)(Zn) in place of the named form's O(Zn)(Zn) and OH₂(Zn), since none was found that is clearly lower by ωB97M-V.", "PBE0-D3(BJ)": 49.5, "r²SCAN-D4": 42.5, "LC-ωPBE-D3(BJ)": 46.2, "ωB97M-V in C-PCM": 41.1}, {"member": "NH₃", "note": "Binding first. The cluster's form has OH(Zn) and OH(Zn)(Zn) in place of the named form's O(Zn)(Zn) and OH₂(Zn), since none was found that is clearly lower by ωB97M-V.", "ωB97M-V": 36.1, "PBE0-D3(BJ)": 38.8, "r²SCAN-D4": 35.7, "LC-ωPBE-D3(BJ)": 37.9}, {"member": "NH₂OH, by its O", "note": "Binding first. The cluster's form has OH(Zn) and OH(Zn)(Zn) in place of the named form's O(Zn)(Zn) and OH₂(Zn), since none was found that is clearly lower by ωB97M-V.", "ωB97M-V": 36.2, "PBE0-D3(BJ)": 32.2, "LC-ωPBE-D3(BJ)": 34.2, "ωB97M-V in C-PCM": 37.8}, {"member": "HO₂⁻, keeping its O–O bond", "note": "Binding first. The cluster's form has OH(Zn) and OH(Zn)(Zn) in place of the named form's O(Zn)(Zn) and OH₂(Zn), since none was found that is clearly lower by ωB97M-V.", "ωB97M-V": 28.4, "PBE0-D3(BJ)": 32.5, "r²SCAN-D4": 27.6, "LC-ωPBE-D3(BJ)": 30.6, "ωB97M-V in C-PCM": 38.4}, {"member": "H₂O₂, keeping its O–O bond", "note": "Binding first. The cluster's form has OH(Zn) and OH(Zn)(Zn) in place of the named form's O(Zn)(Zn) and OH₂(Zn), since none was found that is clearly lower by ωB97M-V.", "ωB97M-V": 31.0, "PBE0-D3(BJ)": 35.6, "r²SCAN-D4": 26.9, "LC-ωPBE-D3(BJ)": 32.8, "ωB97M-V in C-PCM": 31.4}, {"member": "acetic acid", "note": "Binding first. The cluster's form has OH(Zn) and OH(Zn)(Zn) in place of the named form's O(Zn)(Zn) and OH₂(Zn), since none was found that is clearly lower by ωB97M-V.", "ωB97M-V": 35.8, "PBE0-D3(BJ)": 21.8}, {"member": "oxalic acid", "note": "Binding first. The cluster's form has OH(Zn) and OH(Zn)(Zn) in place of the named form's O(Zn)(Zn) and OH₂(Zn), since none was found that is clearly lower by ωB97M-V.", "ωB97M-V": 38.2, "PBE0-D3(BJ)": 23.9, "r²SCAN-D4": 33.3, "LC-ωPBE-D3(BJ)": 28.4, "ωB97M-V in C-PCM": 41.8}]}, {"quantity": "the path's highest free energy above the separate reactants at 25 °C, in kJ/mol", "methods_and_checks": ["Each cluster is a free molecule, whose name gives the bond that breaks after a dash, or as atoms 1 and 2 of its SMILES, and one step's rate isn't a film's etch rate. The functionals' values are def2-TZVPD single points by PySCF 2.15.1, in SMD water unless another continuum is named, on B3LYP-D4's structures, which a learned potential proposed, and with B3LYP-D4's vibrations. Any CCSD(T) is Psi4 1.11's DLPNO, with MP2's correction to the basis limit and ωB97M-V's solvation. The separate reactants are the cluster alone, and the etchant with its waters, each at 1 mol/L but for water, which is pure. Every method's barrier is along the path whose top is the lowest found by ωB97M-V, though it may start from a minimum beside that path, and every method's highest free energy is on that same path, which needn't be the lowest by the other methods. These calculations missed their check against measurements. ωB97M-V's barriers are 13 kJ/mol (17%) off on average for molecules in water, and order 49 of 53 clearly different pairs rightly, but its differences are about as far off as the measured ones are large. Against films' etch rates it's 27 kJ/mol (30%) off for Si, Ge and their compounds, and 44 (54%) too low for metals' oxides. It orders only 24 of 35 clear pairs of films rightly, and wrongly makes nitride faster than silica in dilute HF, and Ge slower than Si in H₂O₂.", "A metal starts with at most four neighbours here, fewer than it has in many solids, and so may react far more easily than its film. Its levels include its uptake of water, which is taken to be fast, so they aren't like for like with a nonmetal's. It can take up only the case's own few waters, which it shares with any second metal, so it may still have too few.", {"for": ["OH⁻", "H₃O⁺ (hydrolysis)"], "about": "Water's own path also runs in such a bath, so a barrier above water's doesn't mean that this etchant slows the step."}, {"for": ["two HF", "HF with H₃O⁺", "HF₂⁻ with NH₄⁺", "H₂SO₄", "HCl", "HBr"], "about": "The etchant's parts start together, and the cost of bringing them together from a dilute bath is left out."}], "members": [{"member": "water", "ωB97M-V": 25.1, "PBE0-D3(BJ)": 20.6, "r²SCAN-D4": 15.4, "LC-ωPBE-D3(BJ)": 28.5, "ωB97M-V in C-PCM": 18.3}, {"member": "OH⁻", "ωB97M-V": 8.3, "PBE0-D3(BJ)": 7.7, "r²SCAN-D4": -1.1, "LC-ωPBE-D3(BJ)": 17.5, "ωB97M-V in C-PCM": -9.3}, {"member": "H₃O⁺ (hydrolysis)", "ωB97M-V": -24.4, "PBE0-D3(BJ)": -11.7, "r²SCAN-D4": -24.9, "LC-ωPBE-D3(BJ)": -8.2, "ωB97M-V in C-PCM": -46.1}, {"member": "HF", "ωB97M-V": -2.0, "ωB97M-V in C-PCM": -13.3}, {"member": "F⁻", "ωB97M-V": 27.3, "PBE0-D3(BJ)": 23.8, "r²SCAN-D4": 15.5, "LC-ωPBE-D3(BJ)": 33.9, "ωB97M-V in C-PCM": 9.2}, {"member": "HF₂⁻", "ωB97M-V": 14.0, "r²SCAN-D4": 4.0, "ωB97M-V in C-PCM": -2.1}, {"member": "two HF", "ωB97M-V": -44.8, "ωB97M-V in C-PCM": -42.5}, {"member": "HF with H₃O⁺", "ωB97M-V": -80.8, "PBE0-D3(BJ)": -60.4, "r²SCAN-D4": -72.5, "LC-ωPBE-D3(BJ)": -60.6, "ωB97M-V in C-PCM": -103.1}, {"member": "HF₂⁻ with NH₄⁺", "ωB97M-V": -11.2, "PBE0-D3(BJ)": -6.3, "r²SCAN-D4": -20.9, "LC-ωPBE-D3(BJ)": -1.3, "ωB97M-V in C-PCM": -22.2}, {"member": "H₃PO₄", "ωB97M-V": -52.7, "PBE0-D3(BJ)": -52.6, "r²SCAN-D4": -60.9, "LC-ωPBE-D3(BJ)": -48.0, "ωB97M-V in C-PCM": -61.1}, {"member": "H₂PO₄⁻", "ωB97M-V": -20.8, "PBE0-D3(BJ)": -19.9, "r²SCAN-D4": -30.4, "LC-ωPBE-D3(BJ)": -16.9, "ωB97M-V in C-PCM": -16.3}, {"member": "H₂SO₄", "ωB97M-V": -95.4, "PBE0-D3(BJ)": -89.4, "r²SCAN-D4": -92.9, "LC-ωPBE-D3(BJ)": -88.0, "ωB97M-V in C-PCM": -115.7}, {"member": "HCl", "ωB97M-V": -52.6, "PBE0-D3(BJ)": -43.5, "r²SCAN-D4": -50.5, "LC-ωPBE-D3(BJ)": -42.7, "ωB97M-V in C-PCM": -68.2}, {"member": "HBr", "ωB97M-V": -50.4, "PBE0-D3(BJ)": -46.5, "r²SCAN-D4": -50.7, "LC-ωPBE-D3(BJ)": -45.9, "ωB97M-V in C-PCM": -72.3}, {"member": "Cl⁻", "PBE0-D3(BJ)": 15.6, "r²SCAN-D4": 9.4, "LC-ωPBE-D3(BJ)": 26.1, "ωB97M-V in C-PCM": 5.9}, {"member": "NH₃", "ωB97M-V": 17.2, "PBE0-D3(BJ)": 15.0, "r²SCAN-D4": 11.0, "LC-ωPBE-D3(BJ)": 22.8, "ωB97M-V in C-PCM": 5.6}, {"member": "NH₂OH, by its O", "ωB97M-V": 20.1, "PBE0-D3(BJ)": 13.1, "r²SCAN-D4": 6.6, "ωB97M-V in C-PCM": 15.2}, {"member": "HO₂⁻, keeping its O–O bond", "ωB97M-V": 9.4, "PBE0-D3(BJ)": 5.8, "r²SCAN-D4": -2.7, "LC-ωPBE-D3(BJ)": 14.7, "ωB97M-V in C-PCM": -5.3}, {"member": "H₂O₂, keeping its O–O bond", "ωB97M-V": 21.7, "PBE0-D3(BJ)": 17.9, "LC-ωPBE-D3(BJ)": 26.1, "ωB97M-V in C-PCM": 11.1}, {"member": "acetic acid", "ωB97M-V": -10.8, "PBE0-D3(BJ)": -18.9, "LC-ωPBE-D3(BJ)": -9.6}, {"member": "oxalic acid", "ωB97M-V": -75.2, "PBE0-D3(BJ)": -67.0, "r²SCAN-D4": -78.5, "LC-ωPBE-D3(BJ)": -63.7, "ωB97M-V in C-PCM": -76.9}]}, {"quantity": "the free energy of the whole reaction with the neutral reagent, between separate molecules with no explicit water at 25 °C, in kJ/mol", "methods_and_checks": ["Each cluster is a free molecule, whose name gives the bond that breaks after a dash, or as atoms 1 and 2 of its SMILES, and one step's rate isn't a film's etch rate. The functionals' values are def2-TZVPD single points by PySCF 2.15.1, in SMD water unless another continuum is named, on B3LYP-D4's structures, which a learned potential proposed, and with B3LYP-D4's vibrations. Any CCSD(T) is Psi4 1.11's DLPNO, with MP2's correction to the basis limit and ωB97M-V's solvation. The separate reactants are the cluster alone, and the etchant with its waters, each at 1 mol/L but for water, which is pure.", "Against eight measured equilibria, ωB97M-V's net reactions are 28 kJ/mol (109%) too favourable for the four in which HF replaces a borate's OH, and 6 (47%) off on average for the rest.", {"for": ["HF"], "about": "Against the NBS tables (Wagman et al., J. Phys. Chem. Ref. Data 11, Suppl. 2, 1982), ωB97M-V in SMD hydrates a lone HF 14 kJ/mol (43%) too weakly, and a water 4 kJ/mol (16%) too strongly, which by itself makes the side with HF too high."}], "members": [{"member": "water", "note": "The form of [OH][Zn](<-[OH2])(<-[OH2])[O][Zn]([OH])(<-[OH2])<-[OH2] that is used has OH(Zn) and OH(Zn)(Zn) in place of the named form's O(Zn)(Zn) and OH₂(Zn), since none was found that is clearly lower by ωB97M-V.", "ωB97M-V": 50.4, "PBE0-D3(BJ)": 60.0, "r²SCAN-D4": 62.1, "LC-ωPBE-D3(BJ)": 56.1, "CCSD(T)": 42.8, "ωB97M-V in C-PCM": 75.9}, {"member": "HF", "note": "The form of [OH][Zn](<-[OH2])(<-[OH2])[O][Zn]([OH])(<-[OH2])<-[OH2] that is used has OH(Zn) and OH(Zn)(Zn) in place of the named form's O(Zn)(Zn) and OH₂(Zn), since none was found that is clearly lower by ωB97M-V.", "ωB97M-V": -2.6, "PBE0-D3(BJ)": 7.8, "r²SCAN-D4": 8.8, "LC-ωPBE-D3(BJ)": 1.1, "CCSD(T)": -6.8, "ωB97M-V in C-PCM": 21.1}, {"member": "H₃PO₄", "note": "The form of [OH][Zn](<-[OH2])(<-[OH2])[O][Zn]([OH])(<-[OH2])<-[OH2] that is used has OH(Zn) and OH(Zn)(Zn) in place of the named form's O(Zn)(Zn) and OH₂(Zn), since none was found that is clearly lower by ωB97M-V. The form of O=P(O)(O)[O][Zn]([OH])(<-[OH2])<-[OH2] that is used has O(P) and OH₂(Zn) in place of the named form's OH(P) and OH(Zn), since none was found that is clearly lower by ωB97M-V.", "ωB97M-V": -21.1, "PBE0-D3(BJ)": -16.3, "r²SCAN-D4": -10.3, "CCSD(T)": -26.8, "ωB97M-V in C-PCM": 18.3}, {"member": "H₂SO₄", "note": "The form of [OH][Zn](<-[OH2])(<-[OH2])[O][Zn]([OH])(<-[OH2])<-[OH2] that is used has OH(Zn) and OH(Zn)(Zn) in place of the named form's O(Zn)(Zn) and OH₂(Zn), since none was found that is clearly lower by ωB97M-V. The form of O=S(=O)(O)[O][Zn]([OH])(<-[OH2])<-[OH2] that is used has O(S) and OH₂(Zn) in place of the named form's OH(S) and OH(Zn), since none was found that is clearly lower by ωB97M-V.", "ωB97M-V": -82.1, "PBE0-D3(BJ)": -75.5, "r²SCAN-D4": -66.7, "LC-ωPBE-D3(BJ)": -80.7, "CCSD(T)": -85.8, "ωB97M-V in C-PCM": -47.1}, {"member": "HCl", "note": "The form of [OH][Zn](<-[OH2])(<-[OH2])[O][Zn]([OH])(<-[OH2])<-[OH2] that is used has OH(Zn) and OH(Zn)(Zn) in place of the named form's O(Zn)(Zn) and OH₂(Zn), since none was found that is clearly lower by ωB97M-V.", "ωB97M-V": -55.4, "PBE0-D3(BJ)": -49.2, "r²SCAN-D4": -42.7, "LC-ωPBE-D3(BJ)": -49.0, "CCSD(T)": -59.8, "ωB97M-V in C-PCM": -33.4}, {"member": "HBr", "note": "The form of [OH][Zn](<-[OH2])(<-[OH2])[O][Zn]([OH])(<-[OH2])<-[OH2] that is used has OH(Zn) and OH(Zn)(Zn) in place of the named form's O(Zn)(Zn) and OH₂(Zn), since none was found that is clearly lower by ωB97M-V.", "ωB97M-V": -69.6, "PBE0-D3(BJ)": -64.2, "r²SCAN-D4": -56.0, "LC-ωPBE-D3(BJ)": -63.3, "CCSD(T)": -74.1, "ωB97M-V in C-PCM": -47.3}, {"member": "NH₃", "note": "The form of [OH][Zn](<-[OH2])(<-[OH2])[O][Zn]([OH])(<-[OH2])<-[OH2] that is used has OH(Zn) and OH(Zn)(Zn) in place of the named form's O(Zn)(Zn) and OH₂(Zn), since none was found that is clearly lower by ωB97M-V. The form of [NH2][Zn]([OH])(<-[OH2])<-[OH2] that is used has NH₃(Zn) and OH(Zn) in place of the named form's NH₂(Zn) and OH₂(Zn), since none was found that is clearly lower by ωB97M-V.", "PBE0-D3(BJ)": 28.4, "r²SCAN-D4": 33.0, "LC-ωPBE-D3(BJ)": 22.2, "CCSD(T)": 15.0, "ωB97M-V in C-PCM": 51.1}, {"member": "NH₂OH, by its O", "note": "The form of [OH][Zn](<-[OH2])(<-[OH2])[O][Zn]([OH])(<-[OH2])<-[OH2] that is used has OH(Zn) and OH(Zn)(Zn) in place of the named form's O(Zn)(Zn) and OH₂(Zn), since none was found that is clearly lower by ωB97M-V. The form of N[O][Zn]([OH])(<-[OH2])<-[OH2] that is used has NH₃(O) and OH(Zn) in place of the named form's NH₂(O) and OH₂(Zn), since none was found that is clearly lower by ωB97M-V.", "ωB97M-V": 48.2, "PBE0-D3(BJ)": 51.4, "r²SCAN-D4": 52.3, "LC-ωPBE-D3(BJ)": 48.9, "CCSD(T)": 43.3, "ωB97M-V in C-PCM": 72.7}, {"member": "H₂O₂, keeping its O–O bond", "note": "The form of [OH][Zn](<-[OH2])(<-[OH2])[O][Zn]([OH])(<-[OH2])<-[OH2] that is used has OH(Zn) and OH(Zn)(Zn) in place of the named form's O(Zn)(Zn) and OH₂(Zn), since none was found that is clearly lower by ωB97M-V.", "ωB97M-V": 54.6, "PBE0-D3(BJ)": 63.8, "r²SCAN-D4": 62.8, "LC-ωPBE-D3(BJ)": 62.0, "CCSD(T)": 48.3, "ωB97M-V in C-PCM": 76.6}, {"member": "acetic acid", "note": "The form of [OH][Zn](<-[OH2])(<-[OH2])[O][Zn]([OH])(<-[OH2])<-[OH2] that is used has OH(Zn) and OH(Zn)(Zn) in place of the named form's O(Zn)(Zn) and OH₂(Zn), since none was found that is clearly lower by ωB97M-V.", "ωB97M-V": 11.5, "PBE0-D3(BJ)": 16.8, "r²SCAN-D4": 20.1, "LC-ωPBE-D3(BJ)": 15.2, "CCSD(T)": 6.8, "ωB97M-V in C-PCM": 30.9}, {"member": "oxalic acid", "note": "The form of [OH][Zn](<-[OH2])(<-[OH2])[O][Zn]([OH])(<-[OH2])<-[OH2] that is used has OH(Zn) and OH(Zn)(Zn) in place of the named form's O(Zn)(Zn) and OH₂(Zn), since none was found that is clearly lower by ωB97M-V. The form of O=C(O)C(=O)[O][Zn]([OH])(<-[OH2])<-[OH2] that is used has O(C) and OH₂(Zn) in place of the named form's OH(C) and OH(Zn), since none was found that is clearly lower by ωB97M-V.", "ωB97M-V": -19.9, "PBE0-D3(BJ)": -17.3, "r²SCAN-D4": -10.3, "LC-ωPBE-D3(BJ)": -18.9, "CCSD(T)": -22.1, "ωB97M-V in C-PCM": 18.4}]}]}